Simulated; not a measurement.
{"subject": "Segregation of C to the coincidence interface of Ru(0001) with β-Si3N4(0001)", "series": ["Guests at the coincidence interface of Ru(0001) with β-Si3N4(0001), in which the guest changes", "C at the interfaces of Ru (hcp), in which the other material or the faces that meet changes"], "method": "Plane-wave PAW r²SCAN, at a cutoff of 510 eV, with no spin–orbit coupling, zero-point energy or entropy. The periodic cell has 318 sites and one guest for every 1.58 nm² of the interface, 13.5 Å from its images. Its size is fixed, and its second interface, whose atoms are held, is 12.5 Å away across the Ru. The learned potential PET-MAD proposed forms at the interface from 84 starts, and from more in a second search. r²SCAN relaxed 8 of those forms, mostly the likeliest to be lowest. The perfect crystal, in a cell of 96 sites, was searched likewise. The starts had the guest both on sites and in holes, and an atom that it replaces goes to the perfect crystal. A guest beside a vacancy wasn't tried, and a large one may lie lower there. Nor was it tried on the sites of the Si3N4 or inside that, where it may lie lower. Relaxations ran to 0.015 eV/Å, looser than the program's default, on 2 k-points with a Gaussian smearing of 0.25 eV. Each energy is a single point on 16 k-points, at a smearing of 0.15 eV, with a search for lower electronic states, extrapolated to no smearing. In those the program solves a few k-points and interpolates to the rest, which isn't its default, and the search's trials take a coarser mesh. The other cells' meshes are about as dense. The other methods are such single points on r²SCAN's lowest structures, scaled to their own volume of Ru: PBEsol (480 eV, lengths × 0.9954) and RPBE (480 eV, lengths × 1.0116). Neighbours are an element's atoms up to 1.25 times as far as its nearest. A segregation energy is a form's energy less that of the guest's lowest form in the perfect crystal, so a negative one means that the interface binds it. Whether the guest would dissolve or precipitate isn't tested.", "known_errors": "In our tests on 6 cases at interfaces, twice the area moved the lowest segregation energy by 0.04 eV on average (8% of the mean size, and at most 0.11 eV), and the change in the work of separation by 0.07 eV on average (8% of the mean size, and at most 0.18 eV). Harder searches on other potentials found a form over 0.05 eV lower, in the bulk or at the interface, in none of 20 random cases, and on the faces in 4 of 20. None of those tests had a compound wire or SiO2. ", "lab_check": "Too few measurements could be compared to pass or fail our segregation energies at interfaces. Against the only one, a loosely measured enthalpy at Al's interface with Al₂O₃, r²SCAN bound the guest too weakly, by 57% of the measured size.", "clean_interface": {"method": "r²SCAN", "surface_cells_of_wire_and_partner": [25, 3], "angle_between_their_shortest_lattice_vectors_deg": 30.0, "wire_strain_percent": 0, "partner_principal_strains_percent": [2.6, 2.6], "wire_thickness_A": 12.5, "partner_thickness_A": 12.0, "wire_atoms_in_a_full_layer": 25, "wire_atoms_added_at_the_interface": 0, "wires_outer_layers": [{"atoms": 25, "spacing_from_the_partners_first_layer_A": 2.01}], "pairs_across_the_interface": {"Ru-N": {"shortest_A": 2.09, "within_2.6_A": {"pairs_per_nm2": 11.4, "mean_A": 2.26}}, "Ru-Si": {"shortest_A": 2.3, "within_3.08_A": {"pairs_per_nm2": 17.1, "mean_A": 2.69}}}, "work_of_separation_J_m2": 2.63, "work_of_parting_one_layer_within_the_wire_J_m2": 5.14, "found_by": "learned potentials' searches over translations and the number of the wire's atoms, with the lowest forms relaxed in r²SCAN. The orientation and termination were chosen, and the interface was kept sharp."}, "in_the_perfect_crystal": [{"form": "interstitial", "r²SCAN": {"nearest_site_of_the_clean_cell_A": 1.89, "guest_to_neighbours_A": {"Ru": [2.0, 2.0, 2.0, 2.0, 2.0, 2.0]}, "guest_Voronoi_volume_A3": 8.0, "largest_move_of_the_host_A": 0.11, "guest_Bader_charge_e": -0.9}}, {"form": "off its site, with one Ru site left empty 1.6 Å away", "r²SCAN": {"site_without_the_guest": {"neighbours": "12 Ru at a mean 2.67 Å", "Voronoi_volume_A3": 13.5}, "guest_off_that_site_A": 1.59, "guest_to_neighbours_A": {"Ru": [1.97, 1.97, 1.97, 1.98, 2.2]}, "guest_Voronoi_volume_A3": 11.5, "largest_move_of_the_host_A": 0.08, "guest_Bader_charge_e": -0.77, "above_the_lowest_eV": 1.9}}], "at_the_interface": [{"form": "interstitial, 0.2 Å from the plane, towards the Si3N4", "such_places_per_nm2": 1.89, "r²SCAN": {"nearest_site_of_the_clean_cell_A": 0.95, "guest_to_neighbours_A": {"N": [1.29]}, "guest_Voronoi_volume_A3": 9.2, "largest_move_of_the_host_A": 1.11, "guest_Bader_charge_e": 0.18, "segregation_energy_eV": -1.28}}, {"form": "interstitial, on the plane", "such_places_per_nm2": 1.89, "r²SCAN": {"nearest_site_of_the_clean_cell_A": 1.25, "guest_to_neighbours_A": {"N": [1.38]}, "guest_Voronoi_volume_A3": 10.2, "largest_move_of_the_host_A": 0.25, "guest_Bader_charge_e": -0.06, "segregation_energy_eV": -1.25}}, {"form": "interstitial, on the plane", "such_places_per_nm2": 1.89, "r²SCAN": {"nearest_site_of_the_clean_cell_A": 1.33, "guest_to_neighbours_A": {"N": [1.37]}, "guest_Voronoi_volume_A3": 9.6, "largest_move_of_the_host_A": 0.24, "guest_Bader_charge_e": 0.0, "segregation_energy_eV": -1.19}}, {"form": "interstitial, 0.4 Å from the plane, towards the Si3N4", "such_places_per_nm2": 0.63, "r²SCAN": {"nearest_site_of_the_clean_cell_A": 1.9, "guest_to_neighbours_A": {"N": [1.52], "Ru": [2.02, 2.02, 2.02]}, "guest_Voronoi_volume_A3": 10.2, "largest_move_of_the_host_A": 0.39, "guest_Bader_charge_e": -0.26, "segregation_energy_eV": -0.93}}, {"form": "interstitial, 0.5 Å from the plane", "such_places_per_nm2": 0.63, "r²SCAN": {"nearest_site_of_the_clean_cell_A": 1.7, "guest_to_neighbours_A": {"Ru": [1.87, 1.87, 1.87]}, "guest_Voronoi_volume_A3": 12.0, "largest_move_of_the_host_A": 0.19, "guest_Bader_charge_e": -0.59, "segregation_energy_eV": -0.54}}, {"form": "interstitial, 0.3 Å from the plane, towards the Si3N4", "such_places_per_nm2": 1.89, "r²SCAN": {"nearest_site_of_the_clean_cell_A": 1.74, "guest_to_neighbours_A": {"N": [1.41], "Ru": [1.93, 2.0, 2.08]}, "guest_Voronoi_volume_A3": 10.9, "largest_move_of_the_host_A": 0.45, "guest_Bader_charge_e": -0.12, "segregation_energy_eV": -0.53}}], "lowest_form": {"segregation_energy_eV": {"r²SCAN": -1.28, "PBEsol": -1.2, "RPBE": -1.25}, "agreement": "The methods agree on the sign. In r²SCAN, PBEsol and RPBE the interface binds the guest. They span 0.08 eV, or 6% of the largest."}, "cohesion": {"method": "The cell is parted between its two materials by 13 Å of vacuum, with a dipole correction, and relaxed. The change in the work of separation is the guest's energy on the faces less that in its lowest form at the interface (Rice and Wang's measure), so a positive one strengthens it and a negative one embrittles it. This is ideal brittle parting, with no plasticity, and it matters only as far as the guest gathers there. r²SCAN relaxed 3 of the potential's forms on the faces. The two materials stay joined at the cell's second interface.", "lab_check": "This sort missed its lab check, of the sign of a guest's effect on adhesion. With the guest in the lowest form that counted on either face, r²SCAN (in some cases r²SCAN+rVV10) had the right sign in 12 of 13 cases where it lowers a measured adhesion, and in 6 of 11 where it raises one (3 of 11 before we found values on oxides' faces unsound, and stopped counting them). With the guest kept on the wire's face those were 9 of 13 and 9 of 11. Most of the measurements are loose, and a bare face can be far more reactive than a real one.", "doubts": ["Some of these results are doubtful; see the notes after them."], "with_the_guest_on_the_face_of_the_wire": {"form": "added, 1.0 Å beyond the outermost plane of the face of Ru", "r²SCAN": {"guest_to_neighbours_A": {"Ru": [1.92, 1.92, 1.92]}, "largest_move_of_the_host_A": 0.14, "guest_Bader_charge_e": -0.68, "change_in_work_function_eV": 0.08, "segregation_energy_eV": -1.8}, "change_in_work_of_separation_eV_per_guest": {"r²SCAN": -0.52, "PBEsol": -0.45, "RPBE": -0.36}, "at_this_coverage": {"r²SCAN": {"J_m2": -0.05, "percent_of_the_clean_work": -2.0}}, "agreement": "The methods agree on the sign. In r²SCAN, PBEsol and RPBE it lowers the work of separation of the interface. They span 0.16 eV, or 31% of the largest."}, "with_the_guest_on_the_face_of_the_other_material": {"form": "added, 0.2 Å beyond the outermost plane of the face of Si3N4", "r²SCAN": {"guest_to_neighbours_A": {"N": [1.17]}, "largest_move_of_the_host_A": 1.23, "guest_Bader_charge_e": 0.71, "change_in_work_function_eV": -0.33}, "at_this_coverage": {"r²SCAN": {"J_m2": 0.1, "percent_of_the_clean_work": 3.8}}}, "notes_on_the_results": {"doubts": ["So its faces are metastable, and the value of a guest that disturbs them is unsure by up to about 0.7 eV.", "The bare Si3N4 is rough and soft. "]}}, "structure": {"about": "The lowest form at the interface, relaxed in r²SCAN, in Å, from the guest outwards. The interface is normal to z.", "cell": [[13.522, 0.0, 0.0], [-6.761, 11.71, 0.0], [0.0, 0.0, 24.551]], "atoms": "C 0.00 0.00 0.00; N 0.06 -0.95 0.88; Ru -1.41 0.78 -1.17; Ru 0.11 -1.66 -1.17; Ru 1.47 0.74 -1.22; Si 1.39 1.80 0.85; N -0.14 2.66 0.84; Si -0.76 -1.54 2.24; Si -1.82 2.06 0.85; N 1.84 0.97 2.30; Ru 0.02 3.03 -1.30; Ru -2.61 -1.61 -1.23; Ru 0.07 -0.06 -3.35; Ru 2.84 -1.55 -1.16; N -2.43 1.16 2.23; N -2.50 -1.64 2.05; N -0.24 -0.62 3.64; Si 0.76 0.85 3.65; N -0.18 -3.17 2.31; N 3.89 -0.27 0.79; Si -3.54 -0.22 2.13; Si 0.28 -4.04 0.88; N 2.21 3.40 0.96; Ru -2.64 -0.05 -3.27; Ru -1.24 -2.39 -3.22; Ru -1.32 2.27 -3.30; Ru -1.31 -3.87 -1.07; Si 3.55 0.63 2.22; Ru -4.03 0.68 -1.15; Ru 1.45 2.28 -3.30; Ru 1.46 -2.36 -3.23; N -0.27 2.30 3.61; Ru 2.75 3.12 -1.18; Ru -2.73 3.14 -1.20; Ru 2.83 -0.04 -3.28; Ru 1.57 -3.89 -1.19; Ru 4.17 0.66 -1.14; Si 0.65 4.29 0.79; N -2.66 3.57 0.83; N -4.60 -0.23 0.74; Si -2.02 2.08 3.66; N 1.99 -4.17 0.86; N -2.71 -4.16 0.75; Si 4.60 -1.82 0.85; Si -3.22 -3.25 2.15; N 4.31 2.21 2.18; Si -0.77 -1.45 5.08; Si 3.27 3.61 2.29; Si 0.46 3.93 3.65; N 3.99 -0.24 3.66; N 4.14 -2.72 2.25; N 0.07 4.95 2.27; N 1.73 0.82 5.11; Si 0.42 -3.98 3.71; Ru -5.21 -1.63 -1.13; Ru -1.27 0.72 -5.40; Si 3.11 -4.16 2.16; Ru 1.46 0.72 -5.39; Ru 0.10 -1.63 -5.39; Ru -4.01 2.29 -3.24; Ru -3.96 -2.43 -3.23; N 2.21 3.69 3.68; Ru 1.41 5.37 -1.25; Ru 0.09 -4.68 -3.27; Ru -3.90 -4.02 -1.10; Ru 0.08 4.65 -3.31; Ru -1.32 5.42 -1.24; Ru 4.14 2.29 -3.23; N -4.53 -0.19 3.61; Ru 4.15 -2.40 -3.27; N -0.32 -5.73 0.89; N -2.54 1.23 5.10; N -2.74 3.69 3.63; N -2.53 -1.64 5.05; Ru 4.17 -4.00 -1.22; N 2.17 -4.13 3.66; Si -3.20 4.52 2.14; N -0.06 -3.07 5.13; Ru 5.63 -1.60 -1.26; N -2.78 -4.12 3.63; Si 3.49 0.65 5.08; Si -3.57 -0.21 5.06; Ru 0.10 3.07 -5.42; N -4.97 -3.02 2.25; Ru -2.64 4.63 -3.27; Ru -2.60 -1.62 -5.45; Si 4.72 -1.85 3.66; Ru -5.30 -0.06 -3.31; Si -2.13 -5.83 0.81; Ru 2.81 -1.61 -5.41; Ru 2.75 4.60 -3.35; Ru -5.42 3.05 -1.14; Ru -2.62 -4.72 -3.31; Si -6.34 0.05 0.80; Ru 2.80 -4.73 -3.26; Ru 5.48 -0.04 -3.32; N -0.28 -0.60 6.52; N 6.37 -1.55 0.88; Si 0.74 0.84 6.55; N -0.29 -5.59 3.67; Ru -3.96 0.73 -5.40; Ru -2.63 3.06 -5.39; Ru -1.25 -3.95 -5.38; Ru 2.80 3.05 -5.42; Ru 1.45 -3.94 -5.38; Si -3.26 -3.25 5.07; Ru -3.95 5.47 -1.20; Ru 4.15 0.74 -5.42; Ru -6.71 0.76 -1.35; N -0.30 2.27 6.55; N -0.05 4.77 5.08; N 4.22 2.26 5.07; Si 3.18 3.69 5.11; Si -2.06 -5.74 3.68; N 4.20 -2.68 5.10; N -4.96 4.68 2.23; Si -2.06 2.08 6.55; N -6.78 0.84 2.27; Si 3.17 -4.12 5.08; N 4.21 -5.54 2.09; Si -6.29 -0.03 3.67; Si -3.25 4.55 5.06; Ru 0.12 -0.06 -7.57; Si -5.95 4.62 0.83; Si 0.41 3.89 6.52; N 6.48 -1.64 3.64; N 3.96 -0.22 6.51; Si 0.41 -3.92 6.57; N -6.93 3.21 0.74; Ru -5.29 -1.63 -5.39; Ru -1.27 5.41 -5.40; Ru -3.95 -3.95 -5.39; Ru -5.31 4.64 -3.26; N 6.46 -4.27 0.86; Ru 1.45 5.41 -5.43; N 2.17 3.72 6.52; Ru -6.69 2.34 -3.32; Ru 4.16 -3.96 -5.39; Ru 5.51 -1.63 -5.40; N -4.58 -0.19 6.50; Ru 5.51 -4.74 -3.27; Ru -1.24 2.29 -7.54; N -2.79 3.69 6.51; Ru -2.60 -0.04 -7.56; N 2.17 -4.09 6.52; Ru 6.91 -2.43 -3.27; Ru -1.23 -2.41 -7.55; Ru 1.46 2.29 -7.56; Ru 1.46 -2.41 -7.54; Ru 2.82 -0.07 -7.56; Ru 6.86 -4.09 -1.20; Si 7.52 -2.93 0.85; Si -0.81 -1.44 7.95; Si -7.48 2.40 2.17; Ru -5.31 3.08 -5.41; N -2.79 -4.11 6.52; Si 5.96 -5.23 2.17; N 1.72 0.84 8.00; Si 4.70 -1.82 6.53; Si -5.99 4.71 3.65; N -2.58 1.23 8.00; N -2.57 -1.63 7.97; N -6.80 0.84 5.10; N -7.02 3.28 3.62; N -5.01 4.72 5.09; N -0.08 -3.05 8.00; N -0.30 -5.54 6.57; Ru -6.67 0.73 -5.39; Ru -3.96 5.41 -5.39; N 4.22 -5.54 5.06; N 6.44 -4.44 3.67; Ru -7.99 3.12 -1.15; Si 3.48 0.66 7.93; Si -3.61 -0.20 7.95; Ru -6.75 5.51 -1.26; Ru -3.95 2.28 -7.55; Ru 0.13 4.61 -7.56; Ru -3.97 -2.41 -7.56; Ru 0.11 -4.76 -7.54; Si 7.53 -3.06 3.68; Ru 4.17 2.28 -7.56; Si -2.06 -5.72 6.56; Ru 4.17 -2.38 -7.55; Si -6.34 -0.02 6.55; Si -3.28 -3.24 7.95; Ru -2.59 4.61 -7.55; Ru -5.30 -0.05 -7.57; N -0.09 4.74 7.95; N 4.20 2.28 7.95; Ru 2.81 4.62 -7.57; Ru -2.60 -4.75 -7.57; Si 3.16 3.70 7.94; Ru 2.80 -4.75 -7.54; Ru 5.50 -0.07 -7.55; N 6.46 -1.63 6.56; N -0.30 -0.53 9.35; N 4.20 -2.67 7.95; Si -7.54 2.44 5.06; Si 5.97 -5.33 5.07; Si 3.16 -4.10 7.94; Si 0.73 0.87 9.47; Ru 6.87 -3.96 -5.40; Si -3.29 4.56 7.93; Ru -1.18 0.74 -9.67; Ru 1.48 0.74 -9.63; N -0.34 2.26 9.54; Ru 0.13 -1.60 -9.69; Ru -8.03 4.61 -3.32; Si -2.11 2.07 9.48; Ru 8.23 -4.75 -3.29; Si -6.02 4.74 6.52; Ru -2.58 -1.62 -9.65; N -7.04 3.30 6.49; Ru -6.66 5.42 -5.40; N 4.00 -0.21 9.33; Ru -8.03 3.06 -5.42; Si 0.37 3.87 9.41; Ru 0.15 3.07 -9.74; N 6.48 -4.50 6.52; Ru 2.81 -1.64 -9.71; Si 0.39 -3.88 9.48; N 2.12 3.69 9.33; Ru -5.32 4.62 -7.55; Ru -6.65 2.29 -7.57; N 8.51 -3.07 5.12; N 2.12 -4.10 9.35; N -2.78 3.68 9.35; Si 7.51 -3.06 6.56; N -4.66 -0.20 9.35; Ru 6.86 -2.40 -7.54; Ru -2.58 3.04 -9.69; Ru 5.52 -4.73 -7.55; Ru -3.96 0.72 -9.70; Ru -1.24 -4.02 -9.67; N -5.05 4.74 7.95; N -6.84 0.85 7.99; Ru 1.45 -3.96 -9.69; Ru 2.79 3.08 -9.72; N 4.20 -5.53 7.97; N -2.77 -4.14 9.35; Ru 4.17 0.67 -9.72; Si 4.71 -1.83 9.41; N -9.35 5.08 2.28; Ru -9.41 5.35 -1.35; Si -0.75 -1.33 10.81; N -0.33 -5.50 9.54; N 1.78 0.90 10.91; Ru -1.20 5.41 -9.61; Ru -5.33 -1.58 -9.67; N -2.58 -1.63 10.74; Ru 4.16 -3.94 -9.61; Ru -3.92 -3.99 -9.70; Ru 1.46 5.42 -9.71; Si -7.57 2.46 7.92; Si -2.07 -5.74 9.47; Si 5.96 -5.35 7.94; N 0.05 -2.90 10.90; Ru 5.50 -1.61 -9.73; N -2.79 1.29 10.90; Si 3.55 0.63 10.76; Si -6.39 -0.01 9.47; Si -3.75 -0.19 10.81; Ru -5.27 3.06 -9.71; N 6.46 -1.63 9.54; Ru -3.95 5.38 -9.61; N 4.18 2.28 10.71; Ru -6.67 0.71 -9.63; N -0.10 4.80 10.73; Si -3.23 -3.36 10.81; Si 3.08 3.66 10.76; N -9.32 5.13 5.13; N 4.15 -2.70 10.73; Ru 0.13 -0.08 -11.83; Si 3.14 -4.06 10.74; Ru -2.50 -0.05 -11.65; Ru -7.99 4.62 -7.55; Ru -1.25 -2.48 -11.65; Ru -1.20 2.28 -11.74; N 8.49 -3.07 8.00; Ru 2.76 -0.12 -11.76; Ru -9.37 5.41 -5.40; Ru 8.22 -4.74 -7.56; Si -3.33 4.55 10.74; Ru 1.39 -2.46 -11.81; Ru 1.49 2.24 -11.85; Si -6.05 4.79 9.41; N -7.09 3.36 9.33; N 6.45 -4.46 9.35; Si 7.51 -3.07 9.48; Ru 6.90 -3.95 -9.69; Ru -3.98 -2.35 -11.65; Ru -3.83 2.23 -11.81; Ru 4.18 2.28 -11.68; Ru 0.12 -4.77 -11.74; Ru 0.12 4.64 -11.79; Ru 4.17 -2.42 -11.79; N -5.01 4.73 10.73; Ru -2.56 4.58 -11.63; N 4.18 -5.53 10.74; Ru 2.79 -4.74 -11.63; Ru -7.95 3.08 -9.72; Ru -6.64 5.37 -9.74; Ru -5.27 -0.06 -11.83; N -6.94 0.88 10.91; Ru 2.82 4.71 -11.76; Ru -2.59 -4.74 -11.83; Ru 5.56 -0.04 -11.85; N -9.33 5.13 8.00; Si 5.98 -5.36 10.74; Si -7.59 2.55 10.76; Ru -6.54 2.25 -11.76; Ru -5.26 4.62 -11.79; Ru 5.56 -4.71 -11.63; Ru 6.88 -2.39 -11.74; N 8.53 -3.27 10.90; Ru -9.32 5.39 -9.63; Ru -8.02 4.63 -11.85; Ru 8.24 -4.64 -11.81; N -9.33 5.05 10.91"}, "run_times": ["relaxations with the learned potential PET-MAD, which propose the guest's sites, 4 runs (96 to 318 atoms): 187 to 1,494 s each on 16 vCPUs (AMD EPYC, Intel Xeon).", "r²SCAN relaxation, 3 runs (96 to 97 atoms): 80 to 230 s each on 8 vCPUs (AMD EPYC).", "r²SCAN single point, with a search for lower electronic states, in the DFT code, 3 runs (96 to 97 atoms): 664 to 1,018 s each on 8 vCPUs (AMD EPYC).", "PBEsol stresses of the perfect crystal, for its lattice, in the DFT code (2 atoms): 13 s on 16 vCPUs (AMD EPYC).", "PBEsol single point, with a search for lower electronic states, in the DFT code, 2 runs (96 to 97 atoms): 578 to 591 s each on 8 vCPUs (AMD EPYC).", "RPBE stresses of the perfect crystal, for its lattice, in the DFT code (2 atoms): 13 s on 16 vCPUs (AMD EPYC).", "RPBE single point, with a search for lower electronic states, in the DFT code, 2 runs (96 to 97 atoms): 536 to 588 s each on 8 vCPUs (AMD EPYC).", "r²SCAN relaxation (318 atoms): 439 s on 16 vCPUs (Intel Xeon).", "r²SCAN relaxation, 9 runs (318 to 319 atoms): 19 to 30 s each on one H200.", "r²SCAN relaxation, 6 runs (318 to 319 atoms): 18 to 42 s each on one H100.", "r²SCAN single point, with a search for lower electronic states, in the DFT code, 7 runs (318 to 319 atoms): 98 to 161 s each on one H200.", "r²SCAN single point, with a search for lower electronic states, in the DFT code, 3 runs (319 atoms): 110 to 416 s each on one H100.", "PBEsol single point, with a search for lower electronic states, in the DFT code, 3 runs (319 atoms): 56 to 167 s each on one H100.", "PBEsol single point, with a search for lower electronic states, in the DFT code, 2 runs (318 atoms): 62 to 79 s each on one H200.", "RPBE single point, with a search for lower electronic states, in the DFT code, 3 runs (319 atoms): 63 to 173 s each on one H100.", "RPBE single point, with a search for lower electronic states, in the DFT code, 2 runs (318 atoms): 68 to 84 s each on one H200."]}